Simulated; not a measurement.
{"formula": "Zn3SnSb3", "space_group": "R-3", "property": "orbital make-up of the electronic states", "method": {"name": "r²SCAN+rVV10, with Löwdin's projections of the states", "program": "our DFT code", "known_error": "In our tests on 61 crystals, our DFT code and VASP agreed within 0.05 eV on a centre and 1 point on a share nine times in ten, but another choice of orbitals often changes a share by 10 to 60% of itself, and typically moves a centre by 0.1 eV, or by 0.3 for an early metal's d and 0.7 for a metal's p."}, "notes": ["Our DFT code projects the states on free atoms' orbitals, made orthogonal by Löwdin's method, and our own script averages over energy, so counts and shares are approximate.", "A shell's centre is the mean energy of the middle 80% of its filled states, over all its element's atoms, and its marks are the means around their 10% and 90% points. Its count includes its share of the bonds, so a formally empty shell has one too.", "In our tests against measurement (in arXiv:1505.05245 and arXiv:2007.11150), r²SCAN put the d states of Zn and Cd 1.6 to 3.2 eV too high.", "Energies are from the Fermi level, and states are counted down to −17 eV. A shell may have gaps between its marks, so its centre is a mean and needn't be a level. Weight in a distant band can pull a mark far out, and the centre too.", "Densities of states are of both spins, and are converged to about 5%, except beside narrow peaks and in dips. Those at the Fermi level are averaged over about 0.1 eV, so beside a steep edge they take in its tail.", "The rest of the states lies in shells that aren't named, such as most elements' outer s, or in no orbital, as between the atoms. Most metals' empty p shells aren't projected on, so their neighbours' counts and shares take in part of that weight.", "These states are calculated without spin–orbit coupling, which would split Sb 5p and Sn 5p."], "structure": {"cell": {"a": 7.431, "c": 22.341}, "sites": [["Zn", "18f", 0.0058, 0.3243, 0.4632], ["Sn", "6c", 0, 0, 0.3367], ["Sb", "18f", 0.004, 0.3441, 0.5855]], "relaxed_in": "r²SCAN+rVV10", "starting_structure": "a calculated one from the Alexandria database"}, "values": {"filled_shells": {"Zn 3d": {"electrons_per_atom": 10.0, "centre_eV": -7.45, "lower_mark_eV": -7.7, "upper_mark_eV": -7.1}, "Sn 5s": {"electrons_per_atom": 1.7, "centre_eV": -6.56, "lower_mark_eV": -10.6, "upper_mark_eV": -1.3}, "Sn 5p": {"electrons_per_atom": 2.1, "centre_eV": null, "lower_mark_eV": null, "upper_mark_eV": -1.1}, "Sb 5s": {"electrons_per_atom": 1.8, "centre_eV": -9.23, "lower_mark_eV": -10.9, "upper_mark_eV": -4.1}, "Sb 5p": {"electrons_per_atom": 4.1, "centre_eV": -2.65, "lower_mark_eV": -6.3, "upper_mark_eV": -0.6}}, "states_at_the_fermi_level_per_eV_per_atom": 0.29, "mean_states_per_eV_per_atom_in_ranges_from_the_fermi_level": {"−1.5 to 0 eV": 0.47, "−0.3 to 0 eV": 0.34, "0 to 0.3 eV": 0.27, "0 to 1.5 eV": 0.24}, "shares_at_the_fermi_level_percent": {"Sb 5p": 70, "Sn 5s": 8, "Sn 5p": 7, "Sb 5s": 2, "Zn 3d": 2, "the rest": 11}, "states_at_the_fermi_level_per_eV_per_atom_of_its_element": {"Zn 3d": 0.012, "Sn 5s": 0.16, "Sn 5p": 0.14, "Sb 5s": 0.012, "Sb 5p": 0.47}}, "ground_state": {"method": "r²SCAN+rVV10", "program": "our DFT code", "energy_above_hull_meV_per_atom": 98, "magnetic_order": "none"}, "notes_on_the_results": {"notes": ["Part of Sn 5p lies far down, among the s bands, which pull its lower mark down to −10.1 eV, and can pull its centre too, which comes out at −4.12 eV, so neither is given as a value.", "Within 1.5 eV of the Fermi level the density of states, per eV and atom and averaged over about 0.1 eV, is highest (0.55) at −1.10 eV. Within 1.5 eV of the Fermi level it is lowest (0.080) at +0.65 eV."]}, "run_times": {"this_property": ["Our DFT code, r²SCAN+rVV10 single point with density of states (14 atoms, 6×6×6 k-mesh, 11×11×11 k-mesh for the density of states): 75 s on 16 vCPUs (Intel Xeon)."]}}